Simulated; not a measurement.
{"formula": "ZrP", "space_group": "P6_3/mmc", "property": "Bader charges", "method": {"name": "r²SCAN, with Bader's analysis of the density", "program": "our DFT code", "known_error": "In our tests on over 100 crystals, our DFT code's and VASP's mean charges of an element differed by 0.01 e in the median, and by about 0.3 e at most, in perchlorates, where our DFT code's match a calculation with all the electrons."}, "notes": ["Sites are numbered by element in the order of the structure's list, and are given only where an element's atoms differ by 0.05 e or more.", "A Bader charge is not an oxidation state: in a salt it's usually smaller, and in an alloy it also counts how the atoms share the space.", "Our own script averages the atoms' charges, and gives any maximum of the density on a bond between two like atoms of a non-metal or metalloid to those atoms.", "Electrons between the atoms, as in an electride, count as an atom's unless the density has a maximum there."], "caution": "The crystal's structure or ground state is in some doubt; see the notes after the results.", "structure": {"cell": {"a": 3.71, "c": 12.558}, "sites": [["Zr", "4f", "1/3", "2/3", 0.616], ["P", "2a", 0, 0, 0], ["P", "2c", "1/3", "2/3", 0.25]], "relaxed_in": "r²SCAN", "starting_structure": "a calculated one from the Materials Project"}, "values": {"mean_charges_e": {"Zr": 1.72, "P": -1.72}, "charges_of_unlike_sites_e": {"P1": -1.85, "P2": -1.6}, "mean_basin_volumes_Å3": {"Zr": 13.6, "P": 23.8}}, "ground_state": {"method": "r²SCAN", "program": "our DFT code", "energy_above_hull_meV_per_atom": 0, "magnetic_order": "none"}, "notes_on_the_results": {"notes": ["The remaining notes are on the crystal's structure and ground state.", "Learned potentials relaxed some other structures of this formula and put them higher, and DFT didn't calculate them, so one may still be lower."]}, "run_times": {"this_property": ["Our DFT code, r²SCAN single point with Bader charges (8 atoms, 676 k-points): 8 s on 4 vCPUs (AMD EPYC)."]}}